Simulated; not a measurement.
{"material": "amorphous Al₀.₅Ga₀.₅O₁.₀₉N₀.₂₇ on Ge", "family": "amorphous insulators on silicon, germanium and other cubic channels", "design": {"channel": "Ge", "host": "Al", "guest": "Ga", "share": 0.5, "nitrogen": 0.2}, "what": "one periodic stack of amorphous Al₀.₅Ga₀.₅O₁.₀₉N₀.₂₇ and Ge(001), with two interfaces", "formula": "Al34Ga34Ge88N22O85", "method": "A stack is periodic, with two abrupt interfaces on Ge(001), and has no native oxide, interlayer, hydrogen or fixed charge. The insulator has just enough extra anions to take the electrons of the faces' cut bonds. The insulator was melted and quenched between the faces by the learned potential PET-MAD, with every mass set to 25 u, under restraints that keep the channel whole, its back bonds free of anions, the anions apart and the film unpolarised. Then r²SCAN relaxed it for up to about eight steps at one k-point, with the channel's inner planes held, and lined up the two sides by the potentials at their atoms. The insulator's edges are medians over 6 cells of the glass alone, which PET-MAD quenched and r²SCAN relaxed. They are from PBE0 with 1/ε∞ of exact exchange, in one snapshot of PET-MAD's zero-point and 300 K vibrations. The channel's edges are HSE06's at r²SCAN's lattice, with the valence edge raised as spin–orbit coupling raises r²SCAN's. The code is our DFT code, but for the channel's lattice and spin–orbit shift and the glass's ε∞, which are VASP's.", "check_against_measurements": {"summary": "This method failed its check, against internal photoemission from one group on 12 channels and photoemission from seven groups on silicon. Between channels, a change in the insulator's conduction edge over the channel's valence edge was 0.68 eV off (root mean square), where 0.5 was allowed and predicting no change gives 0.70. A change of insulator was 0.69 eV off for electrons, against 0.64, and 0.87 for holes, against 0.92. Without silica, both were about twice as far off as predicting no change. Against internal photoemission, the conduction edges of insulators other than silica lay 0.5 eV too low on silicon, on average, and 0.5 eV too high on germanium. Barriers for holes were 0.7 eV too high on average, and Al₂O₃'s and HfO₂'s on silicon 0.9 to 2.3 eV too high. Nine of the alloy channels weren't compared, SiGe among them. The channel's gap, which the barrier for electrons subtracts, is unchecked, as are the density, the permittivity and the bonds.", "properties": {}}, "caveats": ["The potential feels no long-range field, and it sets where the ions near the interface end up, and so the interface's dipole. Melting eight pairs again in r²SCAN moved their mean barriers by up to 0.7 eV, and the standard errors leave that out.", "A stack has a gap if r²SCAN gives it over 0.3 eV at its one k-point. The others are averaged in, and the mean is unsound if they are the majority.", "By our own rule, a cell is partly crystallised if its cations' strongest Bragg peak is over half a perfect crystal's. Glassy ones have 0.15 to 0.4 of it, and some lie between.", "The hybrid's gaps of these glasses can miss those of real films by about 2 eV either way. Silica's is 9.9 eV against a measured 8.9 (Afanas'ev and Stesmans, 2000)."], "against_photoemission": "This very pair wasn't compared. In the check's Al₂O₃ on Ge, the insulator's conduction edge over the channel's valence edge is 0.58 eV above one group's measured value, and the barrier for holes is 0.48 eV above what follows from that group's gap of the insulator. Nitrogen moves the valence edge, and this design may miss by another amount.", "this_stack": {"electron_barrier_ev": 0.449, "hole_barrier_ev": 3.788, "r2scan_gap_at_one_k_point_ev": 0.358}, "mean_of_all_stacks": {"electron_barrier_ev": 0.91, "hole_barrier_ev": 3.332, "percent_with_a_gap": 70.0}, "partly_crystallised": false, "strongest_bragg_peak_of_the_cations": 0.15, "mean_atom_of_the_channel_faces": {"bonds_to_insulator_anions": 2.0, "bonds_to_insulator_cations": 0.062, "bonds_along_the_face": 0.0, "share_with_under_four_bonds": 0.0}, "largest_force_left_ev_angstrom": 0.047, "quench_ps": 14.1, "structure_from_learned_potential": {"lattice_angstrom": [[11.361, 0.0, 0.0], [0.0, 11.361, 0.0], [0.0, 0.0, 33.597]], "sites_fractional": [["Ge", 0.986, 0.9715, 0.4236], ["Ge", 0.2831, 0.2649, 0.4289], ["Ge", 0.9622, 0.4212, 0.439], ["Ge", 0.2578, 0.7685, 0.4212], ["Ge", 0.4937, 0.9688, 0.4171], ["Ge", 0.7345, 0.2531, 0.4244], ["Ge", 0.4903, 0.4782, 0.4206], ["Ge", 0.7719, 0.7633, 0.4235], ["Ge", 0.1191, 0.3588, 0.3877], ["Ge", 0.3817, 0.125, 0.3825], ["Ge", 0.1203, 0.8713, 0.3777], ["Ge", 0.3698, 0.6201, 0.3825], ["Ge", 0.6269, 0.3747, 0.377], ["Ge", 0.8672, 0.1193, 0.3848], ["Ge", 0.634, 0.8619, 0.3763], ["Ge", 0.8823, 0.6024, 0.3898], ["Ge", 0.9964, 0.2427, 0.3412], ["Ge", 0.2501, 0.0026, 0.3395], ["Ge", 0.9941, 0.7382, 0.3405], ["Ge", 0.241, 0.494, 0.3417], ["Ge", 0.5, 0.248, 0.3379], ["Ge", 0.7509, 0.9998, 0.3381], ["Ge", 0.4958, 0.7419, 0.3383], ["Ge", 0.7545, 0.5041, 0.3396], ["Ge", 0.125, 0.125, 0.2959], ["Ge", 0.375, 0.375, 0.2959], ["Ge", 0.125, 0.625, 0.2959], ["Ge", 0.375, 0.875, 0.2959], ["Ge", 0.625, 0.125, 0.2959], ["Ge", 0.875, 0.375, 0.2959], ["Ge", 0.625, 0.625, 0.2959], ["Ge", 0.875, 0.875, 0.2959], ["Ge", 0.0, 0.0, 0.2536], ["Ge", 0.25, 0.25, 0.2536], ["Ge", 0.0, 0.5, 0.2536], ["Ge", 0.25, 0.75, 0.2536], ["Ge", 0.5, 0.0, 0.2536], ["Ge", 0.75, 0.25, 0.2536], ["Ge", 0.5, 0.5, 0.2536], ["Ge", 0.75, 0.75, 0.2536], ["Ge", 0.125, 0.375, 0.2113], ["Ge", 0.375, 0.125, 0.2113], ["Ge", 0.125, 0.875, 0.2113], ["Ge", 0.375, 0.625, 0.2113], ["Ge", 0.625, 0.375, 0.2113], ["Ge", 0.875, 0.125, 0.2113], ["Ge", 0.625, 0.875, 0.2113], ["Ge", 0.875, 0.625, 0.2113], ["Ge", 0.0, 0.25, 0.1691], ["Ge", 0.25, 0.0, 0.1691], ["Ge", 0.0, 0.75, 0.1691], ["Ge", 0.25, 0.5, 0.1691], ["Ge", 0.5, 0.25, 0.1691], ["Ge", 0.75, 0.0, 0.1691], ["Ge", 0.5, 0.75, 0.1691], ["Ge", 0.75, 0.5, 0.1691], ["Ge", 0.125, 0.125, 0.1268], ["Ge", 0.375, 0.375, 0.1268], ["Ge", 0.125, 0.625, 0.1268], ["Ge", 0.375, 0.875, 0.1268], ["Ge", 0.625, 0.125, 0.1268], ["Ge", 0.875, 0.375, 0.1268], ["Ge", 0.625, 0.625, 0.1268], ["Ge", 0.875, 0.875, 0.1268], ["Ge", 0.9974, 0.0087, 0.0841], ["Ge", 0.2528, 0.2525, 0.0827], ["Ge", 0.9968, 0.5096, 0.0849], ["Ge", 0.2508, 0.7512, 0.0857], ["Ge", 0.5054, 0.0072, 0.0814], ["Ge", 0.7461, 0.2534, 0.0821], ["Ge", 0.5021, 0.5051, 0.0834], ["Ge", 0.7488, 0.7535, 0.0839], ["Ge", 0.137, 0.4002, 0.045], ["Ge", 0.3863, 0.1414, 0.0377], ["Ge", 0.1395, 0.8916, 0.047], ["Ge", 0.3819, 0.6401, 0.0424], ["Ge", 0.6352, 0.3943, 0.0389], ["Ge", 0.8762, 0.1338, 0.0389], ["Ge", 0.652, 0.8946, 0.0396], ["Ge", 0.8801, 0.6394, 0.0416], ["Ge", 0.0037, 0.282, 0.0073], ["Ge", 0.2769, 0.9896, 0.9998], ["Ge", 0.0113, 0.7777, 0.0061], ["Ge", 0.2698, 0.5104, 0.9966], ["Ge", 0.485, 0.3015, 0.9973], ["Ge", 0.8117, 0.9801, 0.9888], ["Ge", 0.4992, 0.7861, 0.0062], ["Ge", 0.789, 0.4998, 0.9937], ["O", 0.0657, 0.1642, 0.7419], ["Al", 0.1161, 0.9109, 0.6493], ["O", 0.1566, 0.4222, 0.7096], ["O", 0.3119, 0.3204, 0.7565], ["Al", 0.5799, 0.5854, 0.7735], ["Ga", 0.4439, 0.9419, 0.5275], ["O", 0.3022, 0.1518, 0.7113], ["Al", 0.7054, 0.5509, 0.8973], ["Ga", 0.3521, 0.7166, 0.8117], ["Al", 0.2836, 0.5232, 0.565], ["Ga", 0.0238, 0.9331, 0.9264], ["Al", 0.5329, 0.4905, 0.5111], ["Ga", 0.0999, 0.231, 0.9203], ["O", 0.0136, 0.1371, 0.6036], ["O", 0.241, 0.5437, 0.9389], ["O", 0.9548, 0.3113, 0.6733], ["O", 0.107, 0.6873, 0.9779], ["O", 0.4804, 0.5366, 0.6607], ["O", 0.578, 0.4853, 0.8212], ["Ga", 0.5031, 0.9086, 0.6191], ["O", 0.6134, 0.2933, 0.6198], ["Al", 0.283, 0.9172, 0.9111], ["Ga", 0.1485, 0.8873, 0.4952], ["O", 0.9178, 0.3993, 0.9823], ["O", 0.22, 0.0007, 0.9509], ["Al", 0.3233, 0.9431, 0.7834], ["O", 0.5773, 0.2747, 0.9565], ["Al", 0.143, 0.6752, 0.9277], ["N", 0.8396, 0.3247, 0.4587], ["O", 0.3703, 0.8773, 0.4247], ["Ga", 0.5647, 0.8766, 0.7734], ["Ga", 0.3306, 0.6912, 0.5054], ["Ga", 0.5406, 0.4279, 0.6974], ["Al", 0.5791, 0.1941, 0.5042], ["N", 0.0485, 0.5635, 0.6622], ["O", 0.2865, 0.0944, 0.7901], ["Ga", 0.7145, 0.1113, 0.8077], ["Al", 0.9493, 0.095, 0.8549], ["Al", 0.2706, 0.3102, 0.7044], ["Ga", 0.5439, 0.9589, 0.6999], ["Ga", 0.8168, 0.9884, 0.732], ["O", 0.5504, 0.3368, 0.5233], ["O", 0.8833, 0.4135, 0.5419], ["O", 0.9047, 0.2432, 0.8484], ["N", 0.6876, 0.8846, 0.7295], ["N", 0.3347, 0.5578, 0.8275], ["Ga", 0.9434, 0.4798, 0.9271], ["Al", 0.0421, 0.0161, 0.7235], ["O", 0.887, 0.4505, 0.8332], ["Ga", 0.6759, 0.7458, 0.6971], ["Ga", 0.5566, 0.3749, 0.5783], ["Al", 0.381, 0.176, 0.7571], ["Ga", 0.67, 0.2153, 0.7272], ["Ga", 0.1756, 0.1787, 0.6141], ["Ga", 0.0544, 0.0873, 0.5517], ["O", 0.7559, 0.0234, 0.9421], ["Al", 0.7081, 0.0222, 0.5597], ["O", 0.6256, 0.9163, 0.5349], ["N", 0.2049, 0.0328, 0.6371], ["O", 0.293, 0.6929, 0.6896], ["Al", 0.0148, 0.3615, 0.848], ["Ga", 0.8978, 0.6049, 0.6423], ["Ga", 0.3772, 0.198, 0.8706], ["N", 0.0381, 0.3745, 0.9017], ["O", 0.2863, 0.9738, 0.5106], ["Ga", 0.495, 0.9663, 0.8581], ["Ga", 0.8403, 0.269, 0.5126], ["N", 0.5444, 0.7267, 0.8007], ["N", 0.1368, 0.3269, 0.8161], ["O", 0.2647, 0.2689, 0.9048], ["O", 0.9656, 0.9161, 0.7554], ["O", 0.6203, 0.1992, 0.4547], ["O", 0.0806, 0.68, 0.7369], ["Ga", 0.9547, 0.285, 0.7312], ["Al", 0.6041, 0.8362, 0.4899], ["Al", 0.3203, 0.4047, 0.9258], ["Ga", 0.0511, 0.7936, 0.7811], ["N", 0.2085, 0.7454, 0.4721], ["Ga", 0.2784, 0.4045, 0.8055], ["O", 0.3844, 0.8775, 0.827], ["Al", 0.1895, 0.6429, 0.6481], ["O", 0.2554, 0.6902, 0.5551], ["Ga", 0.3527, 0.4158, 0.6368], ["Al", 0.0833, 0.3965, 0.6609], ["O", 0.7027, 0.741, 0.4696], ["Al", 0.5423, 0.3424, 0.7957], ["Ga", 0.7969, 0.5241, 0.5696], ["N", 0.5467, 0.8052, 0.6619], ["Ga", 0.7544, 0.9455, 0.8945], ["O", 0.5321, 0.2166, 0.7597], ["O", 0.8002, 0.0429, 0.8511], ["O", 0.0473, 0.4472, 0.4809], ["O", 0.0596, 0.9988, 0.4691], ["O", 0.4011, 0.4075, 0.5849], ["Ga", 0.9433, 0.843, 0.5809], ["N", 0.437, 0.9496, 0.7438], ["N", 0.3648, 0.3919, 0.9781], ["Al", 0.0519, 0.5355, 0.7204], ["O", 0.4129, 0.3374, 0.682], ["O", 0.8444, 0.9798, 0.5793], ["Al", 0.9231, 0.7219, 0.8715], ["O", 0.0247, 0.0846, 0.9023], ["O", 0.0916, 0.206, 0.9733], ["O", 0.0533, 0.0583, 0.8202], ["O", 0.9036, 0.8653, 0.8903], ["O", 0.7936, 0.6281, 0.6877], ["O", 0.7938, 0.1675, 0.6343], ["O", 0.7185, 0.1603, 0.531], ["O", 0.5527, 0.6596, 0.7236], ["Al", 0.5171, 0.7572, 0.9167], ["O", 0.4478, 0.0178, 0.6567], ["O", 0.6126, 0.0308, 0.6025], ["O", 0.8753, 0.6793, 0.5913], ["O", 0.2067, 0.1571, 0.5582], ["O", 0.1491, 0.9078, 0.7029], ["Al", 0.6377, 0.1473, 0.6362], ["N", 0.0827, 0.9052, 0.5511], ["O", 0.556, 0.9655, 0.4652], ["O", 0.6777, 0.2731, 0.8152], ["O", 0.2539, 0.2115, 0.4763], ["O", 0.395, 0.8901, 0.9871], ["O", 0.5906, 0.0024, 0.8121], ["N", 0.944, 0.8933, 0.9746], ["O", 0.8797, 0.8668, 0.44], ["Ga", 0.1359, 0.1736, 0.7961], ["O", 0.5354, 0.1797, 0.8804], ["O", 0.3565, 0.0327, 0.8813], ["Ga", 0.8435, 0.5898, 0.8099], ["O", 0.3903, 0.8969, 0.5797], ["N", 0.7955, 0.5489, 0.9419], ["O", 0.7407, 0.5801, 0.7671], ["O", 0.5628, 0.7218, 0.9638], ["Al", 0.299, 0.1306, 0.5166], ["O", 0.9655, 0.7095, 0.8182], ["O", 0.1459, 0.8284, 0.9081], ["O", 0.3867, 0.3771, 0.4414], ["N", 0.2106, 0.3109, 0.6453], ["O", 0.5572, 0.6218, 0.8881], ["O", 0.6955, 0.3919, 0.8871], ["O", 0.9698, 0.9005, 0.6329], ["O", 0.4572, 0.1138, 0.524], ["N", 0.7763, 0.6524, 0.859], ["Ga", 0.6375, 0.7383, 0.8467], ["Al", 0.3113, 0.0503, 0.6741], ["N", 0.6086, 0.8645, 0.8846], ["O", 0.3885, 0.5431, 0.5216], ["O", 0.5666, 0.5271, 0.4629], ["O", 0.465, 0.7844, 0.5067], ["O", 0.8202, 0.4686, 0.622], ["Al", 0.4672, 0.5168, 0.8565], ["O", 0.2745, 0.5539, 0.6193], ["O", 0.6246, 0.11, 0.6873], ["Al", 0.5733, 0.3059, 0.9066], ["O", 0.1736, 0.783, 0.6271], ["Al", 0.2067, 0.7708, 0.7252], ["O", 0.375, 0.7964, 0.908], ["Al", 0.7813, 0.3393, 0.846], ["Al", 0.0435, 0.3864, 0.5286], ["Ga", 0.7979, 0.3284, 0.6511], ["O", 0.4527, 0.4143, 0.8971], ["Al", 0.4549, 0.6761, 0.6813], ["O", 0.4081, 0.305, 0.8258], ["Al", 0.9075, 0.0553, 0.6316], ["O", 0.9247, 0.0379, 0.6889], ["O", 0.013, 0.6291, 0.9018], ["Ga", 0.2309, 0.8378, 0.5769], ["N", 0.9319, 0.4482, 0.7421], ["O", 0.9939, 0.2246, 0.5257], ["Al", 0.7903, 0.5, 0.7238], ["N", 0.2253, 0.8105, 0.7779], ["N", 0.793, 0.1385, 0.7566], ["N", 0.7038, 0.3692, 0.6998], ["O", 0.5316, 0.4475, 0.7528], ["O", 0.637, 0.5145, 0.5561], ["O", 0.1548, 0.4421, 0.5568]]}, "structure_after_r2scan": {"lattice_angstrom": [[11.361, 0.0, 0.0], [0.0, 11.361, 0.0], [0.0, 0.0, 33.597]], "sites_fractional": [["Ge", 0.9807, 0.9709, 0.4224], ["Ge", 0.2791, 0.2629, 0.4274], ["Ge", 0.9574, 0.4188, 0.437], ["Ge", 0.2548, 0.7677, 0.4185], ["Ge", 0.4885, 0.9663, 0.4164], ["Ge", 0.7297, 0.2498, 0.4219], ["Ge", 0.4852, 0.4769, 0.419], ["Ge", 0.7692, 0.7606, 0.4218], ["Ge", 0.1149, 0.3549, 0.3875], ["Ge", 0.3816, 0.1249, 0.3825], ["Ge", 0.1167, 0.8717, 0.3768], ["Ge", 0.3677, 0.6199, 0.3817], ["Ge", 0.6231, 0.3748, 0.3762], ["Ge", 0.8635, 0.1177, 0.384], ["Ge", 0.6306, 0.8612, 0.3763], ["Ge", 0.8786, 0.5994, 0.39], ["Ge", 0.9944, 0.2408, 0.34], ["Ge", 0.2499, 0.0022, 0.339], ["Ge", 0.9916, 0.7367, 0.3398], ["Ge", 0.2389, 0.492, 0.341], ["Ge", 0.4982, 0.2467, 0.3369], ["Ge", 0.7487, 0.997, 0.3373], ["Ge", 0.4945, 0.7414, 0.3375], ["Ge", 0.7529, 0.503, 0.3387], ["Ge", 0.125, 0.125, 0.2959], ["Ge", 0.375, 0.375, 0.2959], ["Ge", 0.125, 0.625, 0.2959], ["Ge", 0.375, 0.875, 0.2959], ["Ge", 0.625, 0.125, 0.2959], ["Ge", 0.875, 0.375, 0.2959], ["Ge", 0.625, 0.625, 0.2959], ["Ge", 0.875, 0.875, 0.2959], ["Ge", 0.0, 0.0, 0.2536], ["Ge", 0.25, 0.25, 0.2536], ["Ge", 0.0, 0.5, 0.2536], ["Ge", 0.25, 0.75, 0.2536], ["Ge", 0.5, 0.0, 0.2536], ["Ge", 0.75, 0.25, 0.2536], ["Ge", 0.5, 0.5, 0.2536], ["Ge", 0.75, 0.75, 0.2536], ["Ge", 0.125, 0.375, 0.2113], ["Ge", 0.375, 0.125, 0.2113], ["Ge", 0.125, 0.875, 0.2113], ["Ge", 0.375, 0.625, 0.2113], ["Ge", 0.625, 0.375, 0.2113], ["Ge", 0.875, 0.125, 0.2113], ["Ge", 0.625, 0.875, 0.2113], ["Ge", 0.875, 0.625, 0.2113], ["Ge", 0.0, 0.25, 0.1691], ["Ge", 0.25, 0.0, 0.1691], ["Ge", 0.0, 0.75, 0.1691], ["Ge", 0.25, 0.5, 0.1691], ["Ge", 0.5, 0.25, 0.1691], ["Ge", 0.75, 0.0, 0.1691], ["Ge", 0.5, 0.75, 0.1691], ["Ge", 0.75, 0.5, 0.1691], ["Ge", 0.125, 0.125, 0.1268], ["Ge", 0.375, 0.375, 0.1268], ["Ge", 0.125, 0.625, 0.1268], ["Ge", 0.375, 0.875, 0.1268], ["Ge", 0.625, 0.125, 0.1268], ["Ge", 0.875, 0.375, 0.1268], ["Ge", 0.625, 0.625, 0.1268], ["Ge", 0.875, 0.875, 0.1268], ["Ge", 0.997, 0.0069, 0.0838], ["Ge", 0.2525, 0.2516, 0.0828], ["Ge", 0.9965, 0.5077, 0.085], ["Ge", 0.2491, 0.7506, 0.0858], ["Ge", 0.5043, 0.0062, 0.0814], ["Ge", 0.7448, 0.2514, 0.082], ["Ge", 0.501, 0.5033, 0.0833], ["Ge", 0.748, 0.7516, 0.0844], ["Ge", 0.1311, 0.3935, 0.0443], ["Ge", 0.3804, 0.1353, 0.0368], ["Ge", 0.1328, 0.8838, 0.0458], ["Ge", 0.3739, 0.6328, 0.0419], ["Ge", 0.6275, 0.3865, 0.038], ["Ge", 0.87, 0.1272, 0.0379], ["Ge", 0.6445, 0.8862, 0.0394], ["Ge", 0.874, 0.6327, 0.0414], ["Ge", 0.9972, 0.2752, 0.007], ["Ge", 0.2727, 0.9797, 0.9996], ["Ge", 0.0023, 0.7696, 0.0057], ["Ge", 0.2629, 0.4997, 0.9961], ["Ge", 0.4764, 0.294, 0.9963], ["Ge", 0.7987, 0.9705, 0.9889], ["Ge", 0.4924, 0.7758, 0.0061], ["Ge", 0.7804, 0.4931, 0.9935], ["O", 0.048, 0.1516, 0.7394], ["Al", 0.1058, 0.9011, 0.6472], ["O", 0.1261, 0.3972, 0.7073], ["O", 0.29, 0.3244, 0.7532], ["Al", 0.5624, 0.5683, 0.7715], ["Ga", 0.4344, 0.9315, 0.5238], ["O", 0.2911, 0.144, 0.7129], ["Al", 0.6911, 0.5359, 0.8966], ["Ga", 0.3278, 0.701, 0.8102], ["Al", 0.274, 0.5109, 0.5623], ["Ga", 0.003, 0.9174, 0.9251], ["Al", 0.5233, 0.4784, 0.509], ["Ga", 0.0816, 0.2169, 0.9185], ["O", 0.9996, 0.1229, 0.6], ["O", 0.2249, 0.5304, 0.9371], ["O", 0.9448, 0.3033, 0.6686], ["O", 0.0907, 0.6755, 0.9761], ["O", 0.4695, 0.5209, 0.6582], ["O", 0.5535, 0.4672, 0.8193], ["Ga", 0.4865, 0.8952, 0.617], ["O", 0.6005, 0.2803, 0.6178], ["Al", 0.2664, 0.9035, 0.9111], ["Ga", 0.1395, 0.878, 0.4925], ["O", 0.911, 0.3937, 0.9817], ["O", 0.2137, 0.9903, 0.9508], ["Al", 0.3051, 0.9272, 0.7816], ["O", 0.5631, 0.2641, 0.9543], ["Al", 0.1266, 0.6613, 0.9264], ["N", 0.8332, 0.3219, 0.4565], ["O", 0.3579, 0.8849, 0.423], ["Ga", 0.5437, 0.8528, 0.7711], ["Ga", 0.3215, 0.6788, 0.5026], ["Ga", 0.5282, 0.4107, 0.6952], ["Al", 0.5716, 0.1817, 0.5016], ["N", 0.0385, 0.5542, 0.658], ["O", 0.264, 0.078, 0.7879], ["Ga", 0.6869, 0.0896, 0.8071], ["Al", 0.925, 0.0778, 0.8543], ["Al", 0.257, 0.2969, 0.7009], ["Ga", 0.5241, 0.9393, 0.6979], ["Ga", 0.7968, 0.9687, 0.7311], ["O", 0.5409, 0.3246, 0.5209], ["O", 0.8739, 0.403, 0.5399], ["O", 0.8848, 0.227, 0.8481], ["N", 0.6675, 0.8649, 0.7275], ["N", 0.3134, 0.5422, 0.8265], ["Ga", 0.9307, 0.4647, 0.9268], ["Al", 0.022, 0.0043, 0.7201], ["O", 0.8672, 0.4316, 0.8297], ["Ga", 0.6594, 0.7288, 0.6946], ["Ga", 0.546, 0.3613, 0.5757], ["Al", 0.3557, 0.1828, 0.7615], ["Ga", 0.6524, 0.1937, 0.7263], ["Ga", 0.1619, 0.1682, 0.6119], ["Ga", 0.0446, 0.0764, 0.548], ["O", 0.7401, 0.0086, 0.9417], ["Al", 0.694, 0.0105, 0.5588], ["O", 0.6141, 0.9026, 0.5344], ["N", 0.183, 0.0332, 0.6408], ["O", 0.2801, 0.6773, 0.6876], ["Al", 0.9942, 0.3454, 0.8463], ["Ga", 0.8832, 0.5925, 0.6399], ["Ga", 0.3589, 0.1805, 0.8693], ["N", 0.0215, 0.3605, 0.8993], ["O", 0.2759, 0.9653, 0.5088], ["Ga", 0.4732, 0.9427, 0.8567], ["Ga", 0.8316, 0.2592, 0.5092], ["N", 0.5259, 0.7064, 0.7998], ["N", 0.1136, 0.3099, 0.8128], ["O", 0.2469, 0.2546, 0.9022], ["O", 0.9498, 0.9003, 0.752], ["O", 0.6177, 0.1912, 0.4527], ["O", 0.0684, 0.6716, 0.7324], ["Ga", 0.9802, 0.2975, 0.7257], ["Al", 0.5964, 0.8248, 0.4887], ["Al", 0.3018, 0.3906, 0.9245], ["Ga", 0.0334, 0.7784, 0.778], ["N", 0.2029, 0.7391, 0.4693], ["Ga", 0.2551, 0.3918, 0.8041], ["O", 0.3631, 0.8586, 0.8253], ["Al", 0.1802, 0.6348, 0.6448], ["O", 0.2438, 0.6768, 0.5521], ["Ga", 0.3433, 0.4053, 0.6341], ["Al", 0.0705, 0.3881, 0.6541], ["O", 0.7005, 0.7368, 0.4682], ["Al", 0.5257, 0.326, 0.7936], ["Ga", 0.7857, 0.5106, 0.5675], ["N", 0.533, 0.7882, 0.6588], ["Ga", 0.734, 0.9294, 0.8947], ["O", 0.5104, 0.2031, 0.7574], ["O", 0.7752, 0.0273, 0.851], ["O", 0.0405, 0.4426, 0.4797], ["O", 0.0511, 0.9949, 0.4694], ["O", 0.3906, 0.3949, 0.5823], ["Ga", 0.9321, 0.8315, 0.5789], ["N", 0.4122, 0.9118, 0.7402], ["N", 0.3545, 0.3816, 0.9759], ["Al", 0.0352, 0.5308, 0.7154], ["O", 0.3992, 0.3241, 0.6795], ["O", 0.8281, 0.9641, 0.5796], ["Al", 0.9064, 0.7066, 0.8694], ["O", 0.0053, 0.0696, 0.901], ["O", 0.0824, 0.2014, 0.9716], ["O", 0.0273, 0.0402, 0.8187], ["O", 0.8845, 0.8498, 0.8885], ["O", 0.7786, 0.6125, 0.6853], ["O", 0.7802, 0.1537, 0.6327], ["O", 0.7096, 0.1474, 0.5293], ["O", 0.5373, 0.6418, 0.7213], ["Al", 0.4999, 0.7425, 0.9165], ["O", 0.4218, 0.993, 0.6564], ["O", 0.5958, 0.0185, 0.6015], ["O", 0.8641, 0.6673, 0.5891], ["O", 0.1968, 0.1438, 0.5566], ["O", 0.1379, 0.8978, 0.7015], ["Al", 0.6245, 0.1346, 0.6347], ["N", 0.0713, 0.8932, 0.549], ["O", 0.5445, 0.9569, 0.4659], ["O", 0.6571, 0.2554, 0.814], ["O", 0.2506, 0.2073, 0.475], ["O", 0.39, 0.8805, 0.9861], ["O", 0.5625, 0.9814, 0.8101], ["N", 0.9289, 0.8815, 0.974], ["O", 0.8749, 0.8657, 0.4382], ["Ga", 0.1112, 0.1538, 0.795], ["O", 0.5166, 0.1685, 0.8782], ["O", 0.3383, 0.0163, 0.8792], ["Ga", 0.8264, 0.5733, 0.8079], ["O", 0.377, 0.8853, 0.5767], ["N", 0.7828, 0.5356, 0.9407], ["O", 0.7226, 0.5629, 0.7655], ["O", 0.5502, 0.7089, 0.9629], ["Al", 0.2909, 0.122, 0.5148], ["O", 0.9467, 0.6945, 0.8151], ["O", 0.1292, 0.817, 0.9076], ["O", 0.3803, 0.3772, 0.4399], ["N", 0.2003, 0.3027, 0.6425], ["O", 0.5405, 0.6064, 0.887], ["O", 0.6773, 0.379, 0.8849], ["O", 0.9607, 0.8856, 0.6309], ["O", 0.4485, 0.1042, 0.5225], ["N", 0.7598, 0.6354, 0.8571], ["Ga", 0.6193, 0.7203, 0.8458], ["Al", 0.2925, 0.0361, 0.6775], ["N", 0.5904, 0.8467, 0.8832], ["O", 0.3787, 0.5311, 0.5196], ["O", 0.5609, 0.5225, 0.4622], ["O", 0.4557, 0.7721, 0.504], ["O", 0.808, 0.4552, 0.62], ["Al", 0.4485, 0.5058, 0.8553], ["O", 0.2654, 0.5444, 0.6166], ["O", 0.6037, 0.0932, 0.685], ["Al", 0.555, 0.2937, 0.9046], ["O", 0.169, 0.7764, 0.6247], ["Al", 0.1985, 0.762, 0.7233], ["O", 0.3583, 0.7823, 0.9064], ["Al", 0.7617, 0.3218, 0.8442], ["Al", 0.0336, 0.3769, 0.5264], ["Ga", 0.7846, 0.314, 0.6498], ["O", 0.4315, 0.3977, 0.8934], ["Al", 0.4418, 0.6605, 0.6787], ["O", 0.3826, 0.2731, 0.8187], ["Al", 0.8939, 0.0406, 0.6288], ["O", 0.903, 0.0209, 0.6865], ["O", 0.9989, 0.6155, 0.8992], ["Ga", 0.2197, 0.8249, 0.5729], ["N", 0.919, 0.4458, 0.7391], ["O", 0.9851, 0.2154, 0.5229], ["Al", 0.7737, 0.484, 0.722], ["N", 0.2054, 0.7943, 0.777], ["N", 0.7605, 0.108, 0.7574], ["N", 0.6908, 0.3511, 0.6984], ["O", 0.5177, 0.4309, 0.7505], ["O", 0.6264, 0.5015, 0.5545], ["O", 0.1443, 0.4291, 0.5559]]}, "definitions": "The barrier for holes is the channel's valence edge less the insulator's, and that for electrons is the insulator's conduction edge less the channel's. By our own rule, the glass's valence edge passes over one filled level for every 20 anions, which in oxides usually puts it 0.2 to 0.7 eV under the highest, and with nitrogen can put it further. Its conduction edge passes over up to as many empty levels that are spread over fewer than ten atoms.", "run_times": ["r²SCAN and HSE06 on the channel's crystal in our DFT code (8 atoms): 44 s on 16 vCPUs (Intel Xeon).", "melt, quench and vibrations of the glass with PET-MAD, 6 runs (128 atoms): 2,276 to 3,330 s each on 4 vCPUs (AMD EPYC).", "r²SCAN relaxation of the glass in our DFT code, 6 runs (128 atoms): 139 to 602 s each on 16 vCPUs (AMD EPYC, Intel Xeon).", "levels of the glass in our DFT code, once with HSE06 and twice with dielectric-dependent PBE0, 6 runs (128 atoms): 248 to 465 s each on 16 vCPUs (AMD EPYC, Intel Xeon).", "melt and quench of the insulator on the channel with PET-MAD, 10 runs (263 atoms): 758 to 1,492 s each on 16 vCPUs (AMD EPYC, Intel Xeon).", "r²SCAN relaxation of the stack in our DFT code, 10 runs (263 atoms): 304 to 744 s each on 16 vCPUs (AMD EPYC, Intel Xeon)."]}